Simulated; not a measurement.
{"formula": "Ba3MgPtO6", "space_group": "R-3c", "property": "shifts of the vibrations at Γ with pressure", "method": {"name": "harmonic modes at Γ, from force constants by perturbation theory in r²SCAN, in cells with 2% less and more volume, with the shape and atoms relaxed", "program": "The DFT code, with our own scripts for the modes and their slopes", "known_error": "In our tests on 14 insulators without moments, half of 62 measured slopes, all under 10 cm⁻¹ per GPa, were met within 0.4, and nine in ten within 1.1."}, "notes": ["A Grüneisen parameter is −d ln ν/d ln V, and a slope is that times the frequency over the bulk modulus, both at zero pressure and 0 K.", "In our tests, two codes' Grüneisen parameters differed by up to 0.15 for lines above 170 cm⁻¹, and mostly by up to 0.4 for those from 90 to 150, and none under 90 was compared. For a line near 90 cm⁻¹ that pressure softens fast, they were −5.9 and −4.4.", "Polar modes are taken at their transverse frequencies.", "The values leave out spin–orbit coupling.", "The remaining notes are on the crystal's structure and ground state.", "In our tests on compounds of Rh, Ir, Pd, Pt or Au with oxygen or a halogen, the gap in r²SCAN was typically 30 to 50% narrower than HSE06's, which may itself be too wide.", "With spin–orbit coupling a gap in r²SCAN is usually too narrow, so it needn't be nearer the real one than the gap without."], "structure": {"cell": {"a": 10.156, "c": 11.356}, "sites": [["Ba", "18e", 0.3633, 0, 0.25], ["Mg", "6a", 0, 0, 0.25], ["Pt", "6b", 0, 0, 0], ["O", "36f", 0.0172, 0.1619, 0.3836]], "relaxed_in": "r²SCAN", "starting_structure": "a guess, made by putting other elements into another crystal's structure, and relaxing or resizing it with learned potentials"}, "values": {"highest_mode_slope_cm-1_per_GPa": 5.0, "highest_mode_gruneisen_parameter": 0.92, "least_gruneisen_parameter_of_modes_from_50_cm-1": 0.8, "modes": [{"frequency_cm-1": 86, "symmetry": "A2g", "allowed_in": "neither Raman nor infrared", "gruneisen_parameter": 1.6, "slope_cm-1_per_GPa": 1.3, "kinetic_energy_and_motion": "Ba 99%"}, {"frequency_cm-1": 91, "symmetry": "Eu", "allowed_in": "infrared", "gruneisen_parameter": 1.8, "slope_cm-1_per_GPa": 1.5, "kinetic_energy_and_motion": "Ba 99%"}, {"frequency_cm-1": 92, "symmetry": "A1g", "allowed_in": "Raman", "gruneisen_parameter": 2.2, "slope_cm-1_per_GPa": 1.9, "kinetic_energy_and_motion": "Ba 99%"}, {"frequency_cm-1": 92, "symmetry": "A2u", "allowed_in": "infrared", "gruneisen_parameter": 2.5, "slope_cm-1_per_GPa": 2.1, "kinetic_energy_and_motion": "Ba 90%"}, {"frequency_cm-1": 92, "symmetry": "Eg", "allowed_in": "Raman", "gruneisen_parameter": 2.6, "slope_cm-1_per_GPa": 2.2, "kinetic_energy_and_motion": "Ba 99%"}, {"frequency_cm-1": 106, "symmetry": "A2u", "allowed_in": "infrared", "gruneisen_parameter": 2.7, "slope_cm-1_per_GPa": 2.6, "kinetic_energy_and_motion": "Ba 53%, Pt 32%"}, {"frequency_cm-1": 114, "symmetry": "Eu", "allowed_in": "infrared", "gruneisen_parameter": 0.8, "slope_cm-1_per_GPa": 0.9, "kinetic_energy_and_motion": "Pt 62%, Ba 25%"}, {"frequency_cm-1": 116, "symmetry": "Eg", "allowed_in": "Raman", "gruneisen_parameter": 0.9, "slope_cm-1_per_GPa": 1.0, "kinetic_energy_and_motion": "Ba 95%"}, {"frequency_cm-1": 133, "symmetry": "A1u", "allowed_in": "neither Raman nor infrared", "gruneisen_parameter": 1.3, "slope_cm-1_per_GPa": 1.6, "kinetic_energy_and_motion": "Ba 90%"}, {"frequency_cm-1": 135, "symmetry": "Eu", "allowed_in": "infrared", "gruneisen_parameter": 2.4, "slope_cm-1_per_GPa": 3.0, "kinetic_energy_and_motion": "Ba 47%, Pt 43%"}, {"frequency_cm-1": 135, "symmetry": "A2g", "allowed_in": "neither Raman nor infrared", "gruneisen_parameter": 2.0, "slope_cm-1_per_GPa": 2.5, "kinetic_energy_and_motion": "Ba 96%"}, {"frequency_cm-1": 141, "symmetry": "Eg", "allowed_in": "Raman", "gruneisen_parameter": 1.6, "slope_cm-1_per_GPa": 2.1, "kinetic_energy_and_motion": "Ba 93%"}, {"frequency_cm-1": 149, "symmetry": "Eu", "allowed_in": "infrared", "gruneisen_parameter": 2.2, "slope_cm-1_per_GPa": 3.0, "kinetic_energy_and_motion": "Ba 69%, Pt 24%"}, {"frequency_cm-1": 170, "symmetry": "A1u", "allowed_in": "neither Raman nor infrared", "gruneisen_parameter": 1.4, "slope_cm-1_per_GPa": 2.2, "kinetic_energy_and_motion": "Pt 75%, O 15%"}, {"frequency_cm-1": 197, "symmetry": "Eg", "allowed_in": "Raman", "gruneisen_parameter": 2.79, "slope_cm-1_per_GPa": 5.0, "kinetic_energy_and_motion": "O 96%"}, {"frequency_cm-1": 201, "symmetry": "A2g", "allowed_in": "neither Raman nor infrared", "gruneisen_parameter": 2.45, "slope_cm-1_per_GPa": 4.5, "kinetic_energy_and_motion": "O 99%"}, {"frequency_cm-1": 203, "symmetry": "A1g", "allowed_in": "Raman", "gruneisen_parameter": 2.54, "slope_cm-1_per_GPa": 4.7, "kinetic_energy_and_motion": "O 99%"}, {"frequency_cm-1": 216, "symmetry": "Eg", "allowed_in": "Raman", "gruneisen_parameter": 2.11, "slope_cm-1_per_GPa": 4.2, "kinetic_energy_and_motion": "O 85%"}, {"frequency_cm-1": 254, "symmetry": "Eu", "allowed_in": "infrared", "gruneisen_parameter": 1.35, "slope_cm-1_per_GPa": 3.1, "kinetic_energy_and_motion": "Mg 84%"}, {"frequency_cm-1": 273, "symmetry": "A2u", "allowed_in": "infrared", "gruneisen_parameter": 1.46, "slope_cm-1_per_GPa": 3.6, "kinetic_energy_and_motion": "O 100%"}, {"frequency_cm-1": 277, "symmetry": "Eg", "allowed_in": "Raman", "gruneisen_parameter": 2.38, "slope_cm-1_per_GPa": 6.1, "kinetic_energy_and_motion": "Mg 69%, O 29%; stretches Mg–O"}, {"frequency_cm-1": 284, "symmetry": "A1u", "allowed_in": "neither Raman nor infrared", "gruneisen_parameter": 1.32, "slope_cm-1_per_GPa": 3.4, "kinetic_energy_and_motion": "O 100%"}, {"frequency_cm-1": 297, "symmetry": "A2g", "allowed_in": "neither Raman nor infrared", "gruneisen_parameter": 0.81, "slope_cm-1_per_GPa": 2.2, "kinetic_energy_and_motion": "O 58%, Mg 40%"}, {"frequency_cm-1": 298, "symmetry": "Eu", "allowed_in": "infrared", "gruneisen_parameter": 1.49, "slope_cm-1_per_GPa": 4.1, "kinetic_energy_and_motion": "O 95%"}, {"frequency_cm-1": 328, "symmetry": "A2u", "allowed_in": "infrared", "gruneisen_parameter": 2.22, "slope_cm-1_per_GPa": 6.7, "kinetic_energy_and_motion": "Mg 89%; stretches Mg–O"}, {"frequency_cm-1": 333, "symmetry": "Eu", "allowed_in": "infrared", "gruneisen_parameter": 1.49, "slope_cm-1_per_GPa": 4.5, "kinetic_energy_and_motion": "O 91%; stretches Mg–O"}, {"frequency_cm-1": 335, "symmetry": "Eg", "allowed_in": "Raman", "gruneisen_parameter": 1.08, "slope_cm-1_per_GPa": 3.3, "kinetic_energy_and_motion": "O 98%"}, {"frequency_cm-1": 359, "symmetry": "A2g", "allowed_in": "neither Raman nor infrared", "gruneisen_parameter": 2.36, "slope_cm-1_per_GPa": 7.8, "kinetic_energy_and_motion": "Mg 57%, O 42%; stretches Mg–O"}, {"frequency_cm-1": 370, "symmetry": "Eg", "allowed_in": "Raman", "gruneisen_parameter": 0.83, "slope_cm-1_per_GPa": 2.8, "kinetic_energy_and_motion": "O 88%"}, {"frequency_cm-1": 371, "symmetry": "Eu", "allowed_in": "infrared", "gruneisen_parameter": 1.02, "slope_cm-1_per_GPa": 3.5, "kinetic_energy_and_motion": "O 97%"}, {"frequency_cm-1": 384, "symmetry": "Eu", "allowed_in": "infrared", "gruneisen_parameter": 0.87, "slope_cm-1_per_GPa": 3.1, "kinetic_energy_and_motion": "O 90%"}, {"frequency_cm-1": 392, "symmetry": "A2u", "allowed_in": "infrared", "gruneisen_parameter": 0.99, "slope_cm-1_per_GPa": 3.5, "kinetic_energy_and_motion": "O 84%, Pt 16%; stretches Mg–O"}, {"frequency_cm-1": 408, "symmetry": "A1g", "allowed_in": "Raman", "gruneisen_parameter": 1.12, "slope_cm-1_per_GPa": 4.2, "kinetic_energy_and_motion": "O 100%; stretches Mg–O"}, {"frequency_cm-1": 455, "symmetry": "A1u", "allowed_in": "neither Raman nor infrared", "gruneisen_parameter": 0.97, "slope_cm-1_per_GPa": 4.0, "kinetic_energy_and_motion": "O 93%; stretches Mg–O"}, {"frequency_cm-1": 495, "symmetry": "Eu", "allowed_in": "infrared", "gruneisen_parameter": 1.21, "slope_cm-1_per_GPa": 5.5, "kinetic_energy_and_motion": "O 87%; stretches Pt–O"}, {"frequency_cm-1": 498, "symmetry": "A2u", "allowed_in": "infrared", "gruneisen_parameter": 1.29, "slope_cm-1_per_GPa": 5.9, "kinetic_energy_and_motion": "O 86%; stretches Pt–O"}, {"frequency_cm-1": 533, "symmetry": "A1u", "allowed_in": "neither Raman nor infrared", "gruneisen_parameter": 1.14, "slope_cm-1_per_GPa": 5.6, "kinetic_energy_and_motion": "O 90%; stretches Pt–O"}, {"frequency_cm-1": 542, "symmetry": "Eu", "allowed_in": "infrared", "gruneisen_parameter": 1.13, "slope_cm-1_per_GPa": 5.6, "kinetic_energy_and_motion": "O 90%; stretches Pt–O"}, {"frequency_cm-1": 557, "symmetry": "Eg", "allowed_in": "Raman", "gruneisen_parameter": 1.01, "slope_cm-1_per_GPa": 5.1, "kinetic_energy_and_motion": "O 100%; stretches Pt–O"}, {"frequency_cm-1": 577, "symmetry": "Eg", "allowed_in": "Raman", "gruneisen_parameter": 0.98, "slope_cm-1_per_GPa": 5.2, "kinetic_energy_and_motion": "O 100%; stretches Pt–O"}, {"frequency_cm-1": 594, "symmetry": "A2g", "allowed_in": "neither Raman nor infrared", "gruneisen_parameter": 0.88, "slope_cm-1_per_GPa": 4.8, "kinetic_energy_and_motion": "O 99%; stretches Pt–O"}, {"frequency_cm-1": 601, "symmetry": "A1g", "allowed_in": "Raman", "gruneisen_parameter": 0.92, "slope_cm-1_per_GPa": 5.0, "kinetic_energy_and_motion": "O 100%; stretches Pt–O"}], "bulk_modulus_GPa": 109, "percent_change_of_axes_for_1_percent_of_volume": {"a": 0.34, "c": 0.32}}, "ground_state": {"method": "r²SCAN", "program": "dft", "energy_above_hull_meV_per_atom": 0, "magnetic_order": "none"}, "notes_on_the_results": {"notes": ["A separate calculation of its harmonic spectrum, by frozen waves, found no imaginary mode at its own wavevectors."]}, "run_times": {"this_property": ["r²SCAN relaxation in a fixed cell, 5 runs (22 atoms, 128 k-points): from 10 s (1 step) to 20 s (4 steps) on 16 vCPUs, summing to 73 s.", "r²SCAN DFPT Γ-point phonons with their ground state, 3 runs (22 atoms, 32 k-points): 28 to 55 s each on 16 vCPUs (Intel Xeon), summing to 2.2 min.", "Together these used 55 vCPU-minutes."]}}